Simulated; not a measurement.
{"subject": "Diffusion of one S adatom on Ru(10-10)", "series": ["Adatoms on Ru(10-10), in which the adatom changes", "S adatoms on metals' hcp (10-10) faces, in which the substrate's metal changes"], "substrate": "The cell has Ru₆₄ and one adatom, in 10.76 × 8.49 Å at 90°, and is 23.3 Å high. It was cut from the hcp crystal (a = 2.691 Å in PBEsol, and r²SCAN+rVV10's c/a of 1.577), with close-packed rows along x, and its lowest 24 atoms are held. The clean slab was relaxed in each semilocal method, also from one random shake, which found nothing lower by over 0.02 eV. No other reconstruction was tried, whatever the real face does.", "method": {"PBEsol": "Plane-wave PAW in the DFT code, with a cutoff of 420 eV (the middle of a smooth one), 3 × 4 k-points shifted off Γ, Gaussian smearing of 0.15 eV extrapolated to zero, and a dipole correction. Sites and saddles were run without spin, unless a test of each found a lower magnetic state. Each site and saddle is converged to 0.03 eV/Å on DFT's own forces, and each saddle's DFT curvature along its path is negative or nearly zero, unless a doubt says otherwise. Forces had an SCF tolerance of 1e-6 eV an atom, which is looser than the default. Each energy had the default, and the program's search for lower electronic states. In a magnetic slab that search keeps the order of the slab's moments.", "r²SCAN+rVV10": "Converged in the same way at its own lattice constant (+0.2%), with a cutoff of 450 eV. Its points began at PBEsol's, and it had no search of its own for other sites or paths.", "RPBE": "Converged in the same way at its own lattice constant (+1.6%), with a cutoff of 420 eV. Its points began at PBEsol's, and it had no search of its own for other sites or paths.", "search": "The learned potential PET-MAD-S v1.6.0 and then PET-OMAD-S v1.0.0, corrected to this case's 21 PBEsol points, proposed the structures. From 10 unlike places it found 3 sites and traced 4 paths between sites. Exchange with the surface's atoms isn't covered. Every energy here is DFT's, but which sites a saddle joins, and the stability of each point in other directions, rest on that corrected potential.", "left_out": "The energies have no zero-point or thermal part, and no spin–orbit coupling. The cell is neutral, and the surface has no defects but those named."}, "known_errors": ["Against 87 measured barriers on flat faces, mostly of metals, r²SCAN+rVV10's median error is 26% (0.08 eV), more often too high than too low, which misses our mark of 20%. Between cases that share an adatom or a substrate and differ by over 0.1 eV, it has the right order in 169 of 186 pairs, with a mean error of 47% of the mean difference. The measurements have errors too, and those of different laboratories sometimes differ severalfold. On the 67 that all three have, the median errors are 25% in r²SCAN+rVV10, 26% in PBEsol and 19% in RPBE.", "Against 26 measured adsorption energies of metal atoms, nearly all on metals, r²SCAN+rVV10's median error is 26% (0.53 eV; always guessing the measured median gives 15%), and it binds too strongly in 21. That misses our mark of 10%.", "A harder search from other starts, begun on another potential, was made for 24 random cases of this sort. It changed none of 31 barriers by over 0.03 eV, and 2 more had a value in only one of the searches. Rearranged structures are only met by chance, and it met one over 0.1 eV below the usual search's lowest in 1 of those cases. In one its lowest site was 1.6 eV (20%) higher.", "In 15 random cases on flat metals, two more layers with a finer k-mesh and more vacuum changed barriers by a mean of 0.01 eV (2% of their mean size) and at most 0.03 eV, and adsorption energies by a mean of 0.04 eV (1% or less of their mean size) and at most 0.14 eV. In 1 case the larger cell gave no barrier. In one more the two cells' lowest sites were unlike structures, 2.8 eV apart.", "In 11 random cases on flat metals, a wider cell changed barriers by a mean of 0.01 eV (3% of their mean size) and at most 0.07 eV, and adsorption energies by a mean of 0.04 eV (1% of their mean size) and at most 0.11 eV. In one more the two cells' lowest sites were unlike structures, 1.1 eV apart."], "meanings": "An adsorption energy is from the clean slab and the free atom, and is negative where the atom binds. A barrier for hopping is the highest saddle on the lowest route that was found from the adatom's lowest site to a copy of it, less that site's energy. A structure counts as rearranged, and not as a site, if an atom of the slab has left its place, or if the adatom lies over 2 Å below where it would touch the slab from above (by covalent radii).", "doubts": ["Some of these results are doubtful; see the notes after them."], "energies_eV": {"barrier for hopping, in the easiest direction": {"PBEsol": 0.592, "r²SCAN+rVV10": 0.591, "RPBE": 0.515}, "barrier for hopping, in any other direction": {"PBEsol": 0.775, "r²SCAN+rVV10": 0.776, "RPBE": 0.567}, "adsorption energy": {"PBEsol": -6.507, "r²SCAN+rVV10": -6.194, "RPBE": -5.42}}, "agreement_between_methods": ["The barrier for hopping spans 0.077 eV among these 3 methods, or 14% of their mean size.", "The adsorption energy spans 1.087 eV among these 3 methods, or 18% of their mean size.", "They agree on the sign of each energy that more than one of them gives."], "rates_per_second": {"about": "At 25, 100, 250 and 400 °C, for crossing one copy of that saddle from the site that its barrier counts from, by transition-state theory with no tunnelling or recrossing. Every method takes PBEsol's prefactors, which treat the adatom alone, on a held slab, as a quantum harmonic oscillator. The prefactors haven't been checked against measurements, and an error of 0.1 eV in a barrier changes a rate 49-fold at 25 °C and 5.6-fold at 400 °C.", "hopping, in the easiest direction": {"prefactor": "4.5e12, 4.5e12, 4.5e12, 4.5e12 (from vibrations of 5.8, 5.8 and 10.3 THz at the site, and 7.1 and 11.0 THz across the saddle)", "PBEsol": "4.4e2, 4.5e4, 8.9e6, 1.7e8", "r²SCAN+rVV10": "4.6e2, 4.7e4, 9.1e6, 1.7e8", "RPBE": "8.8e3, 5.0e5, 4.9e7, 6.2e8", "fastest_over_slowest": "20, 11, 5.5, 3.8"}, "hopping, in any other direction": {"prefactor": "4.3e12, 4.3e12, 4.3e12, 4.3e12 (from vibrations of 5.8, 5.8 and 10.3 THz at the site, and 7.2 and 11.3 THz across the saddle)", "PBEsol": "3.4e-1, 1.5e2, 1.5e5, 6.7e6", "r²SCAN+rVV10": "3.2e-1, 1.4e2, 1.4e5, 6.6e6", "RPBE": "1.1e3, 9.4e4, 1.5e7, 2.4e8", "fastest_over_slowest": "3.4e3, 6.6e2, 1.0e2, 37"}}, "routes_in_PBEsol": {"barrier for hopping, in the easiest direction": "The route runs along the close-packed rows. On the corrected potential the route has 2 moves, of 1.6 and 1.6 Å, and advances by (2.7, 0.0) Å.", "barrier for hopping, in any other direction": "The route runs across the close-packed rows. On the corrected potential the route has 4 moves, of 1.6, 1.3, 1.3 and 1.6 Å, and advances by (0.0, -4.2) Å."}, "sites_and_saddles_in_PBEsol": {"lowest site": {"place": "a long bridge, in the trough", "nearest_neighbours_A": "2 Ru at 2.32, 2 Ru at 2.42", "height_over_the_clean_slab's_outermost_atom_A": 1.22, "most_displaced_atom_of_the_slab": "Ru, by 0.05 Å", "adatom's_Bader_charge_e": -0.46, "adatom's_Hirshfeld_moment_muB": 0.0, "change_in_the_work_function_eV": 0.0, "atoms_around_the_adatom_A": "S 0.00 0.00 0.00; Ru 1.39 0.00 -1.86; Ru -1.39 0.00 -1.86; Ru 0.00 2.12 -1.17; Ru 0.00 -2.12 -1.17; Ru 2.73 2.16 -1.21; Ru -2.73 2.16 -1.21; Ru 2.73 -2.16 -1.21; Ru -2.73 -2.16 -1.21; Ru 0.00 0.00 -4.18"}, "saddle of the hop in the easiest direction": {"energy_over_the_lowest_site_eV": 0.592, "place": "0.8 Å from a hollow of the trough", "nearest_neighbours_A": "1 Ru at 2.24, 1 Ru at 2.27", "height_over_the_clean_slab's_outermost_atom_A": 1.38, "most_displaced_atom_of_the_slab": "Ru, by 0.07 Å", "adatom's_Bader_charge_e": -0.44, "adatom's_Hirshfeld_moment_muB": 0.0, "change_in_the_work_function_eV": 0.05, "adatom's_rough_share_of_the_motion_along_the_path": 0.92, "atoms_around_the_adatom_A": "S 0.00 0.00 0.00; Ru 0.61 -0.53 -2.09; Ru -0.76 1.66 -1.35; Ru 1.91 1.62 -1.32; Ru -2.14 -0.52 -2.03; Ru -0.78 -2.63 -1.34; Ru 1.97 -2.67 -1.38; Ru 3.28 -0.52 -2.04; Ru 0.59 1.61 -3.58; Ru -3.48 1.61 -1.38"}, "saddle of the hop in another direction": {"energy_over_the_lowest_site_eV": 0.775, "place": "0.3 Å from a short bridge, on a row", "nearest_neighbours_A": "2 Ru at 2.22", "height_over_the_clean_slab's_outermost_atom_A": 1.86, "most_displaced_atom_of_the_slab": "Ru, by 0.11 Å", "adatom's_Bader_charge_e": -0.38, "adatom's_Hirshfeld_moment_muB": 0.0, "change_in_the_work_function_eV": 0.18, "adatom's_rough_share_of_the_motion_along_the_path": 0.96, "atoms_around_the_adatom_A": "S 0.00 0.00 0.00; Ru -1.34 0.27 -1.74; Ru 1.34 0.27 -1.74; Ru 0.00 -1.87 -2.51; Ru 0.00 2.40 -2.53; Ru 0.00 0.27 -4.03; Ru -2.69 -1.83 -2.51; Ru 2.69 -1.83 -2.51"}, "other site 1": {"energy_over_the_lowest_site_eV": 0.276, "place": "0.9 Å from a hollow of the trough", "nearest_neighbours_A": "1 Ru at 2.30, 2 Ru at 2.31", "height_over_the_clean_slab's_outermost_atom_A": 1.46, "most_displaced_atom_of_the_slab": "Ru, by 0.09 Å", "adatom's_Bader_charge_e": -0.42, "adatom's_Hirshfeld_moment_muB": 0.0, "change_in_the_work_function_eV": 0.08, "atoms_around_the_adatom_A": "S 0.00 0.00 0.00; Ru 0.00 -0.92 -2.11; Ru -1.33 1.27 -1.39; Ru 1.33 1.27 -1.39; Ru -2.71 -0.92 -2.12; Ru 2.71 -0.92 -2.12; Ru -1.38 -3.05 -1.46; Ru 1.38 -3.05 -1.46; Ru 0.00 1.21 -3.66; Ru 0.00 3.33 -2.14"}}, "clean_surface": {"work_function_eV": {"PBEsol": 4.86, "r²SCAN+rVV10": 4.87, "RPBE": 4.57}, "top_layer's_d_band_centre_from_the_Fermi_level_eV": {"PBEsol": {"Ru": -1.56}}, "largest_Hirshfeld_moment_of_an_atom_muB": {"PBEsol": 0.0, "r²SCAN+rVV10": 0.99, "RPBE": 0.15}}, "free_atom": {"moment_muB": {"PBEsol": 2.0, "r²SCAN+rVV10": 2.0, "RPBE": 2.0}}, "notes_on_the_results": {"doubts": ["For the saddle of the hop in another direction, the program warned in r²SCAN+rVV10 that it couldn't confirm the electronic state as the lowest.", "For the clean slab, the program warned in RPBE that it couldn't confirm the electronic state as the lowest.", "The clean slab is magnetic in r²SCAN+rVV10 (up to 0.99 μB on an atom) and RPBE (up to 0.15 μB on an atom), but not in PBEsol. That magnetism may be an error of the functional, which its values then carry."]}, "run_times": ["r²SCAN+rVV10 relaxation of a bulk metal in the DFT code (2 atoms): 12 s on 8 vCPUs (AMD EPYC).", "r²SCAN+rVV10 relaxation of a clean slab (64 atoms): 2,455 s on 16 vCPUs (AMD EPYC).", "PBEsol relaxation of a bulk metal in the DFT code (2 atoms): 8 s on 8 vCPUs (AMD EPYC).", "PBEsol relaxation of a clean slab, 2 runs (64 atoms): 76 to 280 s each on 16 vCPUs (AMD EPYC).", "search for sites and paths on the learned potential PET-MAD-S v1.6.0 (65 atoms): 231 s on 8 vCPUs (Intel Xeon).", "PBEsol single points that steer the search in the DFT code, 3 runs (65 atoms): 10 to 14 s each on one H100.", "search for sites and paths on the learned potential PET-OMAD-S v1.0.0, corrected to the DFT points so far, 3 runs (65 atoms): 74 to 176 s each on 8 vCPUs (AMD EPYC, Intel Xeon).", "PBEsol points that settle a minimum, and its search for lower states, in the DFT code, 3 runs (65 atoms): 35 to 43 s each on one H100.", "PBEsol points that settle a saddle, and its search for lower states, in the DFT code, 2 runs (65 atoms): 36 to 38 s each on one H100.", "PBEsol single point of a clean slab, with the search for lower states, in the DFT code (64 atoms): 304 s on 16 vCPUs (AMD EPYC).", "PBEsol states of a free atom in the DFT code (1 atoms): 37 s on 8 vCPUs (AMD EPYC).", "PBEsol single points for the adatom's vibrations in the DFT code, 3 runs (65 atoms): 19 to 22 s each on one H100.", "r²SCAN+rVV10 single point of a clean slab, with the search for lower states, in the DFT code (64 atoms): 448 s on 16 vCPUs (AMD EPYC).", "r²SCAN+rVV10 states of a free atom in the DFT code (1 atoms): 236 s on 8 vCPUs (AMD EPYC).", "r²SCAN+rVV10 points that settle a minimum, and its search for lower states, in the DFT code, 2 runs (65 atoms): 38 to 40 s each on one H100.", "r²SCAN+rVV10 points that settle a saddle, and its search for lower states, in the DFT code, 2 runs (65 atoms): 60 to 117 s each on one H100.", "RPBE relaxation of a bulk metal in the DFT code (2 atoms): 8 s on 8 vCPUs (AMD EPYC).", "RPBE relaxation of a clean slab, 2 runs (64 atoms): 275 to 700 s each on 16 vCPUs (AMD EPYC).", "RPBE single point of a clean slab, with the search for lower states, in the DFT code (64 atoms): 971 s on 16 vCPUs (AMD EPYC).", "RPBE states of a free atom in the DFT code (1 atoms): 31 s on 8 vCPUs (AMD EPYC).", "RPBE points that settle a minimum, and its search for lower states, in the DFT code, 2 runs (65 atoms): 42 to 55 s each on one H100.", "RPBE points that settle a saddle, and its search for lower states, in the DFT code, 2 runs (65 atoms): 53 to 62 s each on one H100."]}